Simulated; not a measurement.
{"formula": "Ca5Sn3", "space_group": "P6_3/mcm", "property": "optical response and colour of a metal", "method": {"name": "r²SCAN", "program": "dft", "known_error": "In our tests on 21 metals, its reflectance near 633 nm missed the measured one by 4 percentage points in the median, but by 19 to 28 in copper, TiN and AuAl₂, and in an earlier test by 38 in VN."}, "notes": ["The spectrum is that of independent particles, without local fields or spin–orbit coupling. The free electrons' damping isn't calculated, but taken as 0.1 eV. The transitions between bands are smeared by 0.1 eV, and their lifetimes, which would smooth peaks and dips, are left out.", "A reflectance is a flat surface's at normal incidence, and the colour is that of its mirror reflection in daylight. They and ε are means over polarisations. The film is free-standing and has that mean ε, and the sunlight is AM1.5G. The sphere is far smaller than the wavelength, and a value for a range is a mean over photon energy.", "The lowest plasmon is taken as the first energy at which ε₁ rises through zero with an ε₂ under 2, or under 5 if that zero is sharp. The strongest peak of energy loss can lie far higher. Over 8 eV ε₁ often grazes zero, so the plasmon can be many eV wide, and another zero could have counted. Its energy hasn't been tested against measurement."], "caution": "The crystal's structure or ground state is in some doubt; see the notes after the results.", "structure": {"cell": {"a": 9.348, "c": 6.825}, "sites": [["Ca", "4d", "1/3", "2/3", 0], ["Ca", "6g", 0.2731, 0, 0.25], ["Sn", "6g", 0.6167, 0, 0.25]], "relaxed_in": "r²SCAN", "starting_structure": "a calculated one from the Open Quantum Materials Database"}, "values": {"unscreened_plasma_energy_of_free_electrons_eV": 1.82, "least_unscreened_plasma_energy_over_polarisations_eV": 1.26, "polarisation_of_plasmon_and_onset": "along c", "lowest_plasmon_eV": 11.11, "interband_onset_eV": null, "reflectance_percent": {"450 nm": 49, "550 nm": 46, "633 nm": 47, "650 nm": 46}, "permittivity_at_633_nm": {"ε1": 4.8, "ε2": 17}, "interband_ε2": {"0.5 eV": 20, "0.75 eV": 11, "1 eV": 11, "1.25 eV": 13, "1.5 eV": 11, "2 eV": 16, "3 eV": 8.3, "5 eV": 6.2}, "colour_CIELAB": {"L*": 74, "a*": -1, "b*": -3, "C*": 3}, "sunlight_absorbed_by_an_opaque_piece_percent": 55, "daylight_through_a_10_nm_film_percent": 29, "width_of_hyperbolic_range_eV": 0.0, "absorption_of_a_small_sphere_in_water_um2_per_um3": {"400 to 700 nm": 21, "700 to 1350 nm": 5.9}, "mean_interband_ε2_from_800_to_2500_nm": 12}, "ground_state": {"method": "r²SCAN", "program": "dft", "energy_above_hull_meV_per_atom": 47, "magnetic_order": "none"}, "notes_on_the_results": {"notes": ["The free electrons' plasma energy is 1.82 eV (1.3 across c and 2.6 along c). The plasmon is given for light polarised along c, where the crystal conducts best. That polarisation's ε₁ first rises through zero at 0.99 eV, but with an ε₂ of 16 that is too damped to count as a plasmon. The lowest zero that is sharp, or has little loss, is the plasmon at 11.11 eV.", "Up to 8 eV, the mean ε₂ of the transitions between bands has local peaks of 17 at 1.9 eV and 8.0 at 4.6 eV. For light polarised along c, the ε₂ of the transitions between bands is already over 1 at 0.3 eV, the lowest energy that is looked at, so no onset is given. A clear window, in which it stays under 1 just above the plasmon, is looked for only where the plasmon lies under 5 eV.", "At 633 nm, depending on the polarisation, it reflects 49% across c and 42% along c, a contrast of 7 points.", "The absorption of a small sphere of it in water has no strong, clear peak between 0.5 and 5 eV, but rises to 80 μm² per μm³ by 5 eV. The sphere's plasmon needs ε₁ near −3.5 and a small ε₂.", "From 3.43 eV to 4.61 eV, ε₁ is negative for one polarisation and positive for another, and that is the widest of several such stretches. But to count as hyperbolic it has to be larger in size than ε₂ in both, and no such range is 0.05 eV wide. Within that stretch it comes nearest at 4.08 eV, where ε is 1.7 + 5.8i across c and −1.1 + 4.9i along c.", "The remaining notes are on the crystal's structure and ground state.", "Another structure of this formula, one from the Materials Project in space group I4/mcm, lies 41 meV per atom below the crystal."]}, "run_times": {"this_property": ["r²SCAN single point with independent-particle optics (16 atoms, 175 k-points, 281 bands, k·p interpolation between the k-points): 4.6 min on 4 vCPUs (Intel Xeon)."]}}